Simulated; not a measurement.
{"material": "amorphous SiO₂/largely crystalline HfO₂ with an oxide layer of 75% Sn and 25% Ti", "family": "dipole layers between amorphous silica and largely crystalline hafnia", "design": {"dopant": "Ti", "codopant": "Sn", "share": 75}, "added_cations_1e14_per_cm2": {"Sn": 5.44, "Ti": 1.81}, "method": "Learned potentials made this structure. NEP89 quenched the two films, and PET-MAD relaxed them, and then, with every mass set to 25 u, melted the middle of the stack at 5000 K, held it at 3200 K for 4.5 ps, cooled it to 1400 K in 9 ps and then to 100 K, and relaxed it. r²SCAN at 500 eV (PAW, Γ point, dipole correction) then relaxed it for up to 12 steps, towards 0.12 eV/Å. Atoms tagged 0 stayed where the potentials put them, and those tagged 2 moved as one body. The undoped stacks' and crystalline oxides' values were calculated beforehand in the DFT code, with the same PAW files. A threshold shift is the vacuum step of a blank, which is the same stack with a layer of HfO₂, less this stack's.", "check_against_measurements": "This method missed its check: for six elements, differences between mean shifts were 0.32 V off, where 0.25 was allowed and predicting no change gives 0.44. That supports a large change's direction, and not its size. The other quantities are unchecked. No measured shift was compared for Sn. Measured with Ti alone, in other stacks: about +0.25 V for 1 nm of its oxide (Maeng et al., Applied Physics Letters 96, 082905, 2010).", "limits": "There is no silicon channel, gate metal or fixed charge, and the layer was put at the interface by hand. The potentials have no explicit long-range electrostatics. PET-MAD's energies favour large dipoles more than r²SCAN's do, so it probably exaggerates differences between layers. The slab's free faces can set its gap. The melt's height is fixed by an assumed volume for each oxide, which the added thickness mostly repeats.", "note": "This is one small glass. Its step scatters from glass to glass by 0.6 to 1.2 V, depending on the layer, so only the mean of many is a prediction. A state's shares are as the DFT code divides it among the atoms, and another division would give other shares.", "zero_of_the_shifts": "The blank only adds HfO₂ to HfO₂, which should shift nothing, yet its vacuum step lies 0.26 ± 0.05 V from that of the stack with no layer, for an unknown cause. So the zero of these shifts is unsure by about that much, and those from the blank were mostly more negative than the measured ones. This layer's mean shift is negative from the blank and positive from the stack with no layer, so the calculation doesn't show which way it moves a threshold.", "threshold_shift_of_all_cells_V": {"mean": -0.177, "standard_error": 0.064, "cells": 120, "mean_from_the_stack_with_no_layer": 0.059}, "r2SCAN": {"vacuum_step_hafnia_less_silica_eV": -0.993, "slab_gap_eV": 3.504, "highest_filled_state_shares": {"Si": 0.0, "O": 0.95, "Hf": 0.05, "Sn": 0.0, "Ti": 0.0}, "lowest_empty_state_shares": {"Si": 0.02, "O": 0.3, "Hf": 0.03, "Sn": 0.11, "Ti": 0.54}, "threshold_shift_V": -0.515, "largest_force_left_eV_per_angstrom": 0.103, "dopants": {"Sn": {"effective_coordination_number": 4.87, "oxygen_bond_angstrom": 2.015, "share_of_its_oxygens_on_Si": 0.55, "share_of_its_oxygens_on_Hf": 0.41}, "Ti": {"effective_coordination_number": 3.6, "oxygen_bond_angstrom": 1.846, "share_of_its_oxygens_on_Si": 0.38, "share_of_its_oxygens_on_Hf": 0.5}}, "Si_O_Si_bridges": 37, "oxygens_on_one_Si": 21, "O_O_bonds": 0}, "structure_from_the_learned_potentials": {"cell_angstrom": [10.5, 10.5, 29.0], "elements": "Si O O O O O O Si O Si O O Si O Si Si O O O O O O O Si O Si Si Si O Si O O Si O Si O O O Si Si O O O O O O Si Si O O O O O O Si Si O O O O O Si Si O O O O Si O Si O Si O Hf Hf O Hf Hf Hf O O Hf Hf O O Hf Hf O Hf O O O O O O O Hf O Hf Hf O O O Hf O O O O O O Hf O O Hf O O O Hf O O O Hf O O O Hf O Hf O O O O O O O Hf Hf O Hf Hf O O O O O O O Sn O O Sn O O O O O Sn O O O O Sn Ti Sn O Ti Sn O", "tags": "000101010101000101100110101010011100000101101001111000110010110010111110122221212221221211212122211112212211221111111222222112211121212112212111111111111111111111111111", "positions_angstrom": [[4.192, 7.309, 6.122], [10.113, 2.678, 6.798], [5.676, 0.878, 5.0], [4.671, 4.831, 12.092], [7.445, 2.252, 6.506], [9.529, 6.788, 14.839], [2.158, 2.069, 6.277], [5.732, 9.937, 10.807], [2.629, 6.923, 5.895], [9.604, 1.114, 16.373], [1.363, 6.406, 8.223], [2.404, 5.287, 10.483], [7.486, 5.762, 8.457], [6.693, 7.176, 8.344], [5.198, 10.013, 5.819], [8.094, 0.344, 9.55], [8.448, 8.192, 6.256], [7.698, 5.186, 9.913], [0.486, 2.602, 12.758], [10.499, 6.681, 5.855], [5.989, 3.708, 5.132], [2.639, 2.58, 10.968], [3.928, 9.394, 13.584], [3.377, 1.341, 7.072], [8.826, 8.79, 13.413], [1.363, 6.176, 6.595], [7.676, 10.01, 13.392], [5.959, 2.256, 5.882], [4.291, 0.011, 11.254], [1.162, 3.162, 6.958], [6.44, 9.789, 6.84], [9.429, 10.172, 15.693], [1.303, 5.166, 9.351], [8.909, 0.093, 10.888], [8.837, 1.728, 7.103], [5.156, 6.067, 5.763], [8.263, 9.516, 8.659], [6.666, 4.734, 7.503], [5.213, 7.354, 8.96], [2.051, 2.424, 12.547], [4.788, 8.552, 5.216], [8.416, 0.947, 13.349], [4.698, 6.132, 9.858], [4.737, 2.256, 6.983], [6.507, 0.516, 9.871], [1.644, 3.34, 8.514], [6.424, 5.077, 5.908], [3.986, 0.366, 12.803], [6.63, 9.738, 12.153], [2.472, 0.904, 12.957], [4.601, 1.075, 15.815], [8.926, 6.031, 7.773], [8.643, 1.626, 8.711], [3.774, 10.405, 6.488], [6.775, 5.016, 15.451], [8.988, 4.801, 10.835], [4.245, 7.67, 7.72], [7.83, 5.786, 5.408], [5.385, 8.609, 9.966], [1.404, 4.589, 6.272], [3.372, 7.207, 11.978], [3.013, 7.96, 13.395], [8.938, 6.659, 6.263], [8.978, 0.225, 6.491], [5.036, 1.574, 13.182], [2.813, 1.052, 8.57], [8.67, 3.338, 11.369], [1.917, 1.934, 9.658], [0.517, 1.414, 10.129], [3.808, 5.85, 11.196], [9.194, 6.03, 11.851], [8.029, 9.513, 7.048], [0.629, 6.79, 19.857], [9.538, 1.484, 23.573], [4.29, 9.317, 22.472], [0.791, 7.878, 23.996], [6.039, 1.482, 23.574], [0.792, 2.953, 17.86], [9.538, 6.733, 23.572], [4.496, 9.553, 20.091], [2.54, 8.201, 22.18], [7.788, 9.32, 22.475], [2.539, 6.73, 23.569], [4.253, 4.265, 20.343], [0.786, 5.438, 23.939], [0.789, 4.067, 22.47], [9.518, 5.392, 19.895], [7.784, 5.44, 23.945], [2.458, 0.536, 19.876], [0.877, 9.608, 20.332], [7.79, 2.632, 23.999], [1.601, 9.939, 15.539], [6.039, 2.953, 22.184], [0.501, 4.796, 16.814], [7.79, 7.882, 24.0], [4.288, 7.879, 23.998], [7.787, 4.07, 22.473], [2.532, 4.126, 18.389], [7.827, 8.163, 18.876], [6.136, 0.473, 19.802], [7.714, 9.595, 20.382], [2.539, 2.95, 22.178], [4.287, 2.629, 23.998], [3.079, 0.032, 16.542], [7.784, 0.191, 23.948], [9.527, 0.231, 21.988], [7.435, 5.056, 13.976], [5.858, 4.336, 18.356], [0.791, 2.629, 23.997], [2.534, 0.226, 21.987], [2.446, 5.605, 19.834], [0.784, 4.394, 20.402], [0.34, 7.636, 16.684], [4.237, 3.054, 18.691], [10.1, 1.072, 17.945], [4.222, 6.746, 20.159], [7.918, 1.581, 19.661], [0.789, 9.317, 22.471], [9.538, 8.205, 22.184], [6.034, 0.23, 21.988], [0.786, 0.188, 23.941], [4.289, 4.068, 22.471], [2.536, 5.476, 21.986], [2.689, 1.636, 17.898], [6.199, 6.509, 15.87], [6.039, 6.73, 23.572], [6.033, 5.479, 21.986], [5.999, 5.719, 19.914], [4.268, 1.591, 20.078], [2.6, 7.033, 18.293], [4.289, 0.188, 23.943], [6.316, 7.497, 13.466], [6.04, 8.204, 22.184], [9.552, 9.2, 18.617], [9.526, 5.48, 21.987], [7.587, 3.19, 18.286], [9.645, 0.394, 19.815], [9.538, 2.955, 22.184], [2.539, 1.481, 23.571], [0.885, 8.241, 18.53], [4.288, 5.437, 23.942], [4.494, 8.983, 16.699], [7.67, 4.272, 20.215], [9.528, 3.709, 18.599], [8.019, 1.692, 16.57], [0.856, 1.683, 19.888], [0.176, 2.275, 16.006], [4.714, 3.499, 13.556], [5.528, 3.941, 15.282], [2.769, 3.468, 13.54], [0.107, 8.695, 14.927], [2.476, 9.614, 18.346], [7.801, 6.799, 20.324], [9.016, 6.522, 18.161], [10.356, 4.811, 9.883], [1.419, 8.097, 13.517], [4.248, 8.15, 18.6], [6.721, 9.776, 14.805], [3.778, 7.138, 14.577], [5.884, 1.812, 18.114], [6.675, 9.851, 18.089], [6.369, 0.48, 16.422], [9.744, 5.922, 16.531], [8.196, 6.79, 13.336], [6.051, 7.244, 18.476], [5.417, 7.881, 14.946], [9.588, 1.662, 11.807], [7.931, 4.601, 16.551]]}, "structure_after_r2SCAN": {"cell_angstrom": [10.5, 10.5, 29.0], "elements": "Si O O O O O O Si O Si O O Si O Si Si O O O O O O O Si O Si Si Si O Si O O Si O Si O O O Si Si O O O O O O Si Si O O O O O O Si Si O O O O O Si Si O O O O Si O Si O Si O Hf Hf O Hf Hf Hf O O Hf Hf O O Hf Hf O Hf O O O O O O O Hf O Hf Hf O O O Hf O O O O O O Hf O O Hf O O O Hf O O O Hf O O O Hf O Hf O O O O O O O Hf Hf O Hf Hf O O O O O O O Sn O O Sn O O O O O Sn O O O O Sn Ti Sn O Ti Sn O", "tags": "000101010101000101100110101010011100000101101001111000110010110010111110122221212221221211212122211112212211221111111222222112211121212112212111111111111111111111111111", "positions_angstrom": [[4.192, 7.309, 6.122], [10.113, 2.678, 6.798], [5.676, 0.878, 5.0], [4.71, 4.741, 11.998], [7.445, 2.252, 6.506], [9.569, 6.758, 14.73], [2.158, 2.069, 6.277], [5.718, 9.943, 10.76], [2.629, 6.923, 5.895], [9.739, 0.962, 16.214], [1.363, 6.406, 8.223], [2.434, 5.238, 10.431], [7.486, 5.762, 8.457], [6.693, 7.176, 8.344], [5.198, 10.013, 5.819], [8.086, 0.347, 9.54], [8.448, 8.192, 6.256], [7.712, 5.151, 9.897], [0.513, 2.584, 12.757], [10.499, 6.681, 5.855], [5.989, 3.708, 5.132], [2.649, 2.565, 10.971], [3.975, 9.344, 13.478], [3.377, 1.341, 7.072], [8.878, 8.725, 13.214], [1.363, 6.176, 6.595], [7.745, 9.939, 13.274], [5.959, 2.256, 5.882], [4.264, 0.013, 11.17], [1.162, 3.162, 6.958], [6.44, 9.789, 6.84], [9.536, 10.017, 15.541], [1.316, 5.137, 9.32], [8.904, 0.093, 10.873], [8.837, 1.728, 7.103], [5.156, 6.067, 5.763], [8.263, 9.516, 8.659], [6.666, 4.734, 7.503], [5.213, 7.354, 8.96], [2.077, 2.4, 12.553], [4.788, 8.552, 5.216], [8.47, 0.886, 13.315], [4.737, 6.073, 9.79], [4.737, 2.256, 6.983], [6.493, 0.515, 9.821], [1.644, 3.34, 8.514], [6.424, 5.077, 5.908], [3.999, 0.334, 12.731], [6.62, 9.746, 12.095], [2.493, 0.872, 12.939], [4.743, 0.908, 15.684], [8.926, 6.031, 7.773], [8.643, 1.626, 8.711], [3.774, 10.405, 6.488], [6.92, 4.908, 15.301], [9.022, 4.76, 10.783], [4.245, 7.67, 7.72], [7.83, 5.786, 5.408], [5.378, 8.59, 9.969], [1.404, 4.589, 6.272], [3.453, 7.152, 11.879], [3.096, 7.901, 13.287], [8.938, 6.659, 6.263], [8.978, 0.225, 6.491], [5.071, 1.528, 13.082], [2.813, 1.052, 8.57], [8.696, 3.308, 11.342], [1.928, 1.928, 9.662], [0.525, 1.404, 10.122], [3.851, 5.78, 11.121], [9.279, 6.009, 11.756], [8.029, 9.513, 7.048], [0.798, 6.564, 19.707], [9.7, 1.235, 23.395], [4.452, 9.068, 22.294], [0.954, 7.63, 23.818], [6.201, 1.233, 23.395], [0.945, 2.78, 17.683], [9.7, 6.484, 23.394], [4.673, 9.319, 19.912], [2.702, 7.952, 22.001], [7.95, 9.071, 22.297], [2.702, 6.481, 23.391], [4.412, 4.037, 20.166], [0.948, 5.189, 23.76], [0.951, 3.818, 22.292], [9.69, 5.18, 19.724], [7.946, 5.191, 23.767], [2.599, 0.326, 19.719], [1.038, 9.376, 20.155], [7.952, 2.384, 23.821], [1.706, 9.814, 15.425], [6.202, 2.704, 22.006], [0.643, 4.634, 16.646], [7.952, 7.633, 23.822], [4.451, 7.63, 23.82], [7.95, 3.821, 22.295], [2.698, 3.926, 18.203], [7.99, 7.964, 18.701], [6.294, 0.258, 19.651], [7.865, 9.366, 20.208], [2.701, 2.701, 22.0], [4.449, 2.38, 23.82], [3.219, -0.152, 16.406], [7.946, -0.058, 23.77], [9.689, -0.018, 21.81], [7.54, 4.974, 13.813], [6.016, 4.132, 18.189], [0.954, 2.38, 23.819], [2.697, -0.023, 21.809], [2.608, 5.381, 19.665], [0.946, 4.156, 20.208], [0.537, 7.458, 16.51], [4.388, 2.842, 18.519], [10.235, 0.908, 17.781], [4.382, 6.526, 19.993], [8.069, 1.37, 19.504], [0.952, 9.068, 22.293], [9.7, 7.956, 22.006], [6.196, -0.019, 21.81], [0.948, -0.061, 23.762], [4.451, 3.819, 22.293], [2.698, 5.227, 21.808], [2.818, 1.428, 17.748], [6.351, 6.411, 15.703], [6.202, 6.482, 23.394], [6.195, 5.23, 21.808], [6.164, 5.506, 19.748], [4.419, 1.362, 19.9], [2.759, 6.818, 18.136], [4.452, -0.061, 23.765], [6.364, 7.408, 13.281], [6.202, 7.955, 22.006], [9.716, 9.009, 18.441], [9.689, 5.231, 21.809], [7.747, 2.994, 18.133], [9.798, 0.191, 19.644], [9.701, 2.706, 22.006], [2.701, 1.232, 23.392], [1.04, 8.023, 18.389], [4.451, 5.188, 23.764], [4.643, 8.804, 16.564], [7.832, 4.056, 20.041], [9.675, 3.52, 18.414], [8.157, 1.545, 16.409], [0.997, 1.458, 19.75], [0.321, 2.108, 15.84], [4.77, 3.442, 13.477], [5.66, 3.844, 15.172], [2.825, 3.424, 13.55], [0.224, 8.565, 14.82], [2.635, 9.396, 18.188], [7.97, 6.579, 20.134], [9.234, 6.356, 18.003], [10.376, 4.752, 9.83], [1.499, 8.014, 13.389], [4.403, 7.929, 18.433], [6.827, 9.624, 14.694], [3.865, 7.074, 14.462], [6.042, 1.608, 17.963], [6.852, 9.661, 17.914], [6.513, 0.328, 16.293], [9.887, 5.761, 16.362], [8.253, 6.749, 13.219], [6.207, 7.043, 18.321], [5.526, 7.77, 14.812], [9.628, 1.65, 11.783], [8.081, 4.487, 16.383]]}, "run_times": ["melt and quench of 2 cells with the learned potential PET-MAD, 64 runs (168 atoms): 2,033 to 5,583 s each on 4 vCPUs (AMD EPYC, Intel Xeon).", "r²SCAN relaxation, 127 runs (168 atoms): 109 to 1,089 s each on 16 vCPUs (AMD EPYC, Intel Xeon).", "HSE06 single point, 3 runs (168 atoms): 490 to 1,494 s each on 16 vCPUs (AMD EPYC, Intel Xeon)."]}